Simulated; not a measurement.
{"formula": "Ag2BeSnSe4", "space_group": "I-42m", "property": "point defect", "of": {"defect": "Sb on Sn's site"}, "method": {"name": "HSE06 supercell at one k-point, with the atoms held where r²SCAN+rVV10 left them after a search in PBEsol, and corrected for its size", "program": "VASP 6.6.1, with our DFT code for the band gap and the permittivities, and pydefect 0.10.1 for the correction"}, "notes": ["Charges from +1 to −1 were calculated, in a supercell of 48 atoms whose images lie 10.8 Å apart. There, at one mean-value k-point, away from Γ, VASP relaxed eight defect structures with PBEsol, and then, with r²SCAN+rVV10, the best at each charge that the defect held. A relaxation stops, often at its first step in the second functional, once it is predicted to gain under 4 meV more in the first or 8 meV in the second, and that gain is counted. One that runs out of steps may have up to 50 meV left. The size correction (after Kumagai and Oba) uses a static permittivity of 9.5 to 12.0 by axis, from our DFT code's perturbation theory with r²SCAN. That functional gives this crystal a direct gap of only 0.19 eV, so the permittivity is a rough one, from a coarse k-mesh that avoids the points of high symmetry.", "Only the nearest neighbours are listed, so longer bonds may be left out.", "The remaining notes are on the crystal's structure and ground state.", "The ground state's two gaps alone don't show whether spin–orbit coupling has inverted the bands.", "r²SCAN+rVV10 puts Cu's and Ag's filled d levels too high, so such a compound's gap is typically 0.6 to 1.1 eV too narrow, and can close."], "caution": "Some of these results are doubtful; see the notes after them.", "values": {"host_band_gap_eV": 0.72, "stable_charges": [0, -1], "further_charges_may_be_stable": true, "transition_levels": [{"charges": "0/-1", "above_valence_band_eV": null, "below_conduction_band_eV": null}]}, "structure": {"cell": {"a": 5.52, "c": 12.643}, "sites": [["Ag", "4d", 0, 0.5, 0.25], ["Be", "2a", 0, 0, 0], ["Sn", "2b", 0, 0, 0.5], ["Se", "8i", 0.2254, 0.2254, 0.1116]], "relaxed_in": "r²SCAN+rVV10", "starting_structure": "a calculated one, made by putting other elements into a structure from the Materials Project or the Crystallography Open Database and relaxing it with the learned potential PET-OMat"}, "ground_state": {"method": "r²SCAN+rVV10", "program": "our DFT code", "energy_above_hull_meV_per_atom": 54, "magnetic_order": "none"}, "notes_on_the_results": {"notes": ["VASP then ran HSE06 on two of the defect's structures and on the perfect cell, with the atoms held. Those are the states that were stable in r²SCAN or might become so, and the hybrid hasn't tested any other charge. The valence-band top is the perfect cell's highest level, moved by r²SCAN's step from its k-point to the true top, and the gap of 0.7 eV is HSE06's by our DFT code. These values leave out spin–orbit coupling, which narrows the ground state's gap by 0.06 eV.", "A carrier that is widely spread in r²SCAN isn't shown to be localised in the hybrid. In so small a cell its exchange with itself and the size correction then make its level too deep, so that isn't settled. In our tests such acceptors came out 0.15 to 0.35 eV deeper than measured.", "As the Fermi level rises through the gap, the defect's charge goes from 0 to −1. (0/−1) isn't settled, and came out 0.60 eV above the valence-band top and 0.13 eV below the conduction-band bottom. No positive state was found to be stable in the gap.", "Counting from the valence-band top, the study from r²SCAN+rVV10's energies, in the same gap, has (0/−1) at 0.15 eV. Not all of that study's levels are settled.", "At a charge of 0, with one unpaired electron and 76% of the atoms' spin on four Se and one Sb, it has 4 Se at 2.65 to 2.70 Å, where Sn had 4 Se at 2.57 Å. At a charge of −1, it has 4 Se at 2.71 to 2.75 Å, where Sn had 4 Se at 2.57 Å.", "The study in r²SCAN has this doubt. By a count of its electrons it could be a donor, but no run at a positive charge gave a state that is counted. r²SCAN's valence band lies above HSE06's, and may cover a donor level. So any level near that band may be wrong, and a positive charge may be stable."], "on_the_method": {"known_error": "Twenty donors' levels were 0.13 eV from measured ones on average, but the eight deeper than 0.1 eV were 0.3 off and the worst 1.2."}}, "run_times": {"this_property": ["Our DFT code, r²SCAN single point, 2 runs (8 atoms): 7 s (75 k-points) and 14 s (200 k-points) on 4 vCPUs (AMD EPYC).", "Our DFT code, r²SCAN single point with band energies, 3 runs (8 atoms, 147 k-points): from 9 s (bands at 3 k-points) to 18 s (bands at 70 k-points) on 4 vCPUs (AMD EPYC), summing to 37 s.", "Our DFT code, HSE06 single point with band energies, 2 runs (8 atoms, 75 k-points): 51 s (bands at 1 k-point) and 80 s (bands at 3 k-points) on 16 vCPUs (AMD EPYC).", "Our DFT code, HSE06 single point (8 atoms, 75 k-points): 19 s on 16 vCPUs (AMD EPYC).", "Our DFT code, r²SCAN single point with band energies (8 atoms, 147 k-points, bands at 4 k-points): 10 s on 4 vCPUs (Intel Xeon 6975P-C).", "Our DFT code, r²SCAN DFPT permittivity and Born charges with their ground state (8 atoms, 75 k-points): 32 min on 4 vCPUs (Intel Xeon Platinum 8124M).", "Our DFT code, r²SCAN DFPT Γ-point phonons with their ground state (8 atoms, 75 k-points): 54 min on 4 vCPUs (Intel Xeon 6975P-C).", "pydefect, finite-size charge corrections, 8 runs: 2 s each on 4 vCPUs (AMD EPYC), summing to 16 s.", "Its runs, timed or not, include those on the perfect crystal, and the semilocal search for the defect's structures."]}}